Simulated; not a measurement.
{"formula": "Fe4Pt", "space_group": "I4/m", "property": "magnetic moments under pressure", "method": {"name": "r²SCAN, from cells of slightly less and more volume with the shape and atoms relaxed, at 0 K", "program": "dft", "known_error": "In our tests of r²SCAN on three strongly magnetic metals, the net moment's fall with pressure was within 12% of the measured one in two of them, but three times too small in YFe₂, and in 29 crystals whose d ln m/d ln V was 1 or more, another meta-GGA found no magnetic order in half, and typically differed by a factor of two in the rest."}, "notes": ["The values leave out spin–orbit coupling.", "The remaining notes are on the crystal's structure and ground state.", "r²SCAN puts the magnetic metals Cr, Fe and Co too low in energy beside many of their compounds, so one that has been made can seem unstable, most of all where that element is among its competing phases.", "r²SCAN can give a metal moments that are too large, or that the real one lacks, and can choose the wrong order."], "values": {"log_moment_slope_with_log_volume": 0.4, "hydrostatic_bulk_modulus_GPa": 198}, "structure": {"cell": {"a": 6.597, "c": 2.901}, "sites": [["Fe", "8h", 0.1899, 0.3944, 0], ["Pt", "2a", 0, 0, 0]], "relaxed_in": "r²SCAN", "starting_structure": "a calculated one from the Alexandria database"}, "ground_state": {"method": "r²SCAN", "program": "dft", "energy_above_hull_meV_per_atom": 5, "magnetic_order": "ferromagnetic"}, "notes_on_the_results": {"notes": ["With 2% less and more volume (steps of 0.02 in ln V), and the shape and atoms relaxed, in the same magnetic order, the pressure changes by +4.15 and −3.77 GPa, which is a bulk modulus of 198 GPa. Each 1% of volume changes a by 0.33% and c by 0.34%.", "The integral of the spin density's size, which is 2.61 μB per atom, changes by −0.82% when squeezed and by +0.80% when stretched, so d ln m/d ln V is 0.40. The net moment changes by −0.071 and +0.068 μB per formula unit."]}, "run_times": {"this_property": ["r²SCAN relaxation in a fixed cell, 7 runs (5 atoms, 1,536 k-points, spin-polarised): from 12 s (1 step) to 21 s (2 steps) on 16 vCPUs, summing to 1.8 min."]}}